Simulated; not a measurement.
{"series": "water at one passivated site (at H116, a dangling bond on Si, backed by three Si) in a stack of HfO₂/SiO₂ on Si(001), by the passivant", "what_changes": "the passivant", "about": "These values are gathered from the members' own records, and the series may have further members that aren't given here. A pair of members is compared in the methods that have both. The methods disagree on it if two put it in opposite orders, each by more than any stated margin, and it's otherwise too close to tell if one is within that margin. Signs are counted likewise. A percentage is null where the mean size is within the margin. Agreement between methods doesn't show that they're right.", "quantities": [{"quantity": "the barrier from the start, in eV", "methods_and_checks": [{"for": ["F"], "about": "Plane-wave PAW DFT, with waves that fade out about a cutoff of 510 eV and end at 561, the one k-point (¼, ¼, ¼) and 0.01 eV of Gaussian smearing. A learned potential proposed each route, and r²SCAN and HSE06 each relaxed its ends and its elastic band, unless a member's note says otherwise. The other hybrids are single points on HSE06's path, and the other functionals on r²SCAN's. Each member has its own lowest route, so the partner atoms can differ, as well as what the series changes. A route has a start and an end. Each is this route's own local minimum, with the reactants or the products side by side, and their lowest form can lie well under it. A site alone was relaxed once from the clean stack's structure, with no search for lower forms. Against 10 measured activation energies of H₂'s reaction with dangling bonds and of the H's loss, with zero-point terms, HSE06 was 0.35 eV off on average (16% of their size). That missed our marks, but beat predicting no change between like cases. The others' mean misses were: HISS 0.36 eV (17%), r²SCAN 0.39 eV (18%). At the Si and Ge of a channel, its barriers counted from H₂ in the gas were on average 0.33 eV too low (21%), and its energies to free an H atom 0.48 eV too high (18%). Some of the measured barriers count from H₂ dissolved in the oxide, which could move that first error by 0.1 eV (6%) either way. Those are all in Si, SiGe, SiC or SiO₂, and no other material's, passivant's or step's energy was checked."}, {"for": ["H"], "about": "Plane-wave PAW DFT, with waves that fade out about a cutoff of 510 eV and end at 561, the one k-point (¼, ¼, ¼) and 0.01 eV of Gaussian smearing. A learned potential proposed each route, and r²SCAN and HSE06 each relaxed its ends and its elastic band, unless a member's note says otherwise. The other hybrids are single points on HSE06's path, and the other functionals on r²SCAN's. Each member has its own lowest route, so the partner atoms can differ, as well as what the series changes. A route has a start and an end. Each is this route's own local minimum, with the reactants or the products side by side, and their lowest form can lie well under it. Against 10 measured activation energies of H₂'s reaction with dangling bonds and of the H's loss, with zero-point terms, HSE06 was 0.35 eV off on average (16% of their size). That missed our marks, but beat predicting no change between like cases. The others' mean misses were: HISS 0.36 eV (17%), r²SCAN 0.39 eV (18%). At the Si and Ge of a channel, its barriers counted from H₂ in the gas were on average 0.33 eV too low (21%), and its energies to free an H atom 0.48 eV too high (18%). Some of the measured barriers count from H₂ dissolved in the oxide, which could move that first error by 0.1 eV (6%) either way. Those are all in Si, SiGe, SiC or SiO₂, and no other material's, passivant's or step's energy was checked."}], "members": [{"member": "F", "HSE06": 1.33, "HISS": 1.43, "r²SCAN": 1.33, "r²SCAN+rVV10": 1.32, "RPBE": 1.25}, {"member": "H", "note": "In HSE06 and r²SCAN the program warned that an end may lie above its minimum, which would make the barrier from it too low. In HSE06 the path passes a well of at least 0.29 eV, so it is more than one step, and only one of its tops was climbed. In HSE06 the path dips at least 0.29 eV under its start on that side of the top, so the barrier from that dip is higher. In r²SCAN the path dips at least 0.14 eV under its start on that side of the top, so the barrier from that dip is higher. In r²SCAN another route's end, with the products placed otherwise, lies 0.20 eV under this one's, so the barrier from there is that much higher.", "HSE06": 1.65, "HISS": 1.82, "r²SCAN": 1.54, "r²SCAN+rVV10": 1.53, "RPBE": 1.48}], "agreement": {"margin": 0.05, "all methods": {"on_each_member's_sign": {"agree": 2, "disagree": 0}, "on_each_pair's_order": {"agree": 1, "disagree": 0}}, "HISS against HSE06": {"on_each_member's_sign": {"agree": 2, "disagree": 0}, "on_each_pair's_order": {"agree": 1, "disagree": 0}, "mean_difference": 0.135, "mean_absolute_difference_as_percent_of_the_mean_size": 9.1, "mean_absolute_difference_in_changes_between_members_as_percent_of_their_mean_size": 21.9}, "r²SCAN against HSE06": {"on_each_member's_sign": {"agree": 2, "disagree": 0}, "on_each_pair's_order": {"agree": 1, "disagree": 0}, "mean_difference": -0.055, "mean_absolute_difference_as_percent_of_the_mean_size": 3.7, "mean_absolute_difference_in_changes_between_members_as_percent_of_their_mean_size": 34.4}, "r²SCAN+rVV10 against HSE06": {"on_each_member's_sign": {"agree": 2, "disagree": 0}, "on_each_pair's_order": {"agree": 1, "disagree": 0}, "mean_difference": -0.065, "mean_absolute_difference_as_percent_of_the_mean_size": 4.4, "mean_absolute_difference_in_changes_between_members_as_percent_of_their_mean_size": 34.4}, "RPBE against HSE06": {"on_each_member's_sign": {"agree": 2, "disagree": 0}, "on_each_pair's_order": {"agree": 1, "disagree": 0}, "mean_difference": -0.125, "mean_absolute_difference_as_percent_of_the_mean_size": 8.4, "mean_absolute_difference_in_changes_between_members_as_percent_of_their_mean_size": 28.1}}}, {"quantity": "the reverse barrier, in eV", "methods_and_checks": [{"for": ["F"], "about": "Plane-wave PAW DFT, with waves that fade out about a cutoff of 510 eV and end at 561, the one k-point (¼, ¼, ¼) and 0.01 eV of Gaussian smearing. A learned potential proposed each route, and r²SCAN and HSE06 each relaxed its ends and its elastic band, unless a member's note says otherwise. The other hybrids are single points on HSE06's path, and the other functionals on r²SCAN's. Each member has its own lowest route, so the partner atoms can differ, as well as what the series changes. A route has a start and an end. Each is this route's own local minimum, with the reactants or the products side by side, and their lowest form can lie well under it. A site alone was relaxed once from the clean stack's structure, with no search for lower forms. Against 10 measured activation energies of H₂'s reaction with dangling bonds and of the H's loss, with zero-point terms, HSE06 was 0.35 eV off on average (16% of their size). That missed our marks, but beat predicting no change between like cases. The others' mean misses were: HISS 0.36 eV (17%), r²SCAN 0.39 eV (18%). At the Si and Ge of a channel, its barriers counted from H₂ in the gas were on average 0.33 eV too low (21%), and its energies to free an H atom 0.48 eV too high (18%). Some of the measured barriers count from H₂ dissolved in the oxide, which could move that first error by 0.1 eV (6%) either way. Those are all in Si, SiGe, SiC or SiO₂, and no other material's, passivant's or step's energy was checked."}, {"for": ["H"], "about": "Plane-wave PAW DFT, with waves that fade out about a cutoff of 510 eV and end at 561, the one k-point (¼, ¼, ¼) and 0.01 eV of Gaussian smearing. A learned potential proposed each route, and r²SCAN and HSE06 each relaxed its ends and its elastic band, unless a member's note says otherwise. The other hybrids are single points on HSE06's path, and the other functionals on r²SCAN's. Each member has its own lowest route, so the partner atoms can differ, as well as what the series changes. A route has a start and an end. Each is this route's own local minimum, with the reactants or the products side by side, and their lowest form can lie well under it. Against 10 measured activation energies of H₂'s reaction with dangling bonds and of the H's loss, with zero-point terms, HSE06 was 0.35 eV off on average (16% of their size). That missed our marks, but beat predicting no change between like cases. The others' mean misses were: HISS 0.36 eV (17%), r²SCAN 0.39 eV (18%). At the Si and Ge of a channel, its barriers counted from H₂ in the gas were on average 0.33 eV too low (21%), and its energies to free an H atom 0.48 eV too high (18%). Some of the measured barriers count from H₂ dissolved in the oxide, which could move that first error by 0.1 eV (6%) either way. Those are all in Si, SiGe, SiC or SiO₂, and no other material's, passivant's or step's energy was checked."}], "members": [{"member": "F", "HSE06": 1.0, "HISS": 1.09, "r²SCAN": 1.01, "r²SCAN+rVV10": 1.01, "RPBE": 0.91}, {"member": "H", "note": "In HSE06 and r²SCAN the program warned that an end may lie above its minimum, which would make the barrier from it too low. In HSE06 the path passes a well of at least 0.29 eV, so it is more than one step, and only one of its tops was climbed. In HSE06 the path dips at least 0.29 eV under its start on that side of the top, so the barrier from that dip is higher. In r²SCAN the path dips at least 0.14 eV under its start on that side of the top, so the barrier from that dip is higher. In r²SCAN another route's end, with the products placed otherwise, lies 0.20 eV under this one's, so the barrier from there is that much higher.", "HSE06": 1.71, "HISS": 1.9, "r²SCAN": 1.71, "r²SCAN+rVV10": 1.7, "RPBE": 1.55}], "agreement": {"margin": 0.05, "all methods": {"on_each_member's_sign": {"agree": 2, "disagree": 0}, "on_each_pair's_order": {"agree": 1, "disagree": 0}}, "HISS against HSE06": {"on_each_member's_sign": {"agree": 2, "disagree": 0}, "on_each_pair's_order": {"agree": 1, "disagree": 0}, "mean_difference": 0.14, "mean_absolute_difference_as_percent_of_the_mean_size": 10.3, "mean_absolute_difference_in_changes_between_members_as_percent_of_their_mean_size": 14.1}, "r²SCAN against HSE06": {"on_each_member's_sign": {"agree": 2, "disagree": 0}, "on_each_pair's_order": {"agree": 1, "disagree": 0}, "mean_difference": 0.005, "mean_absolute_difference_as_percent_of_the_mean_size": 0.4, "mean_absolute_difference_in_changes_between_members_as_percent_of_their_mean_size": 1.4}, "r²SCAN+rVV10 against HSE06": {"on_each_member's_sign": {"agree": 2, "disagree": 0}, "on_each_pair's_order": {"agree": 1, "disagree": 0}, "mean_difference": 0.0, "mean_absolute_difference_as_percent_of_the_mean_size": 0.7, "mean_absolute_difference_in_changes_between_members_as_percent_of_their_mean_size": 2.8}, "RPBE against HSE06": {"on_each_member's_sign": {"agree": 2, "disagree": 0}, "on_each_pair's_order": {"agree": 1, "disagree": 0}, "mean_difference": -0.125, "mean_absolute_difference_as_percent_of_the_mean_size": 9.2, "mean_absolute_difference_in_changes_between_members_as_percent_of_their_mean_size": 9.9}}}, {"quantity": "the reaction energy, in eV", "methods_and_checks": [{"for": ["F"], "about": "Plane-wave PAW DFT, with waves that fade out about a cutoff of 510 eV and end at 561, the one k-point (¼, ¼, ¼) and 0.01 eV of Gaussian smearing. A learned potential proposed each route, and r²SCAN and HSE06 each relaxed its ends and its elastic band, unless a member's note says otherwise. The other hybrids are single points on HSE06's path, and the other functionals on r²SCAN's. Each member has its own lowest route, so the partner atoms can differ, as well as what the series changes. A route has a start and an end. Each is this route's own local minimum, with the reactants or the products side by side, and their lowest form can lie well under it. A site alone was relaxed once from the clean stack's structure, with no search for lower forms. Against 10 measured activation energies of H₂'s reaction with dangling bonds and of the H's loss, with zero-point terms, HSE06 was 0.35 eV off on average (16% of their size). That missed our marks, but beat predicting no change between like cases. The others' mean misses were: HISS 0.36 eV (17%), r²SCAN 0.39 eV (18%). At the Si and Ge of a channel, its barriers counted from H₂ in the gas were on average 0.33 eV too low (21%), and its energies to free an H atom 0.48 eV too high (18%). Some of the measured barriers count from H₂ dissolved in the oxide, which could move that first error by 0.1 eV (6%) either way. Those are all in Si, SiGe, SiC or SiO₂, and no other material's, passivant's or step's energy was checked."}, {"for": ["H"], "about": "Plane-wave PAW DFT, with waves that fade out about a cutoff of 510 eV and end at 561, the one k-point (¼, ¼, ¼) and 0.01 eV of Gaussian smearing. A learned potential proposed each route, and r²SCAN and HSE06 each relaxed its ends and its elastic band, unless a member's note says otherwise. The other hybrids are single points on HSE06's path, and the other functionals on r²SCAN's. Each member has its own lowest route, so the partner atoms can differ, as well as what the series changes. A route has a start and an end. Each is this route's own local minimum, with the reactants or the products side by side, and their lowest form can lie well under it. Against 10 measured activation energies of H₂'s reaction with dangling bonds and of the H's loss, with zero-point terms, HSE06 was 0.35 eV off on average (16% of their size). That missed our marks, but beat predicting no change between like cases. The others' mean misses were: HISS 0.36 eV (17%), r²SCAN 0.39 eV (18%). At the Si and Ge of a channel, its barriers counted from H₂ in the gas were on average 0.33 eV too low (21%), and its energies to free an H atom 0.48 eV too high (18%). Some of the measured barriers count from H₂ dissolved in the oxide, which could move that first error by 0.1 eV (6%) either way. Those are all in Si, SiGe, SiC or SiO₂, and no other material's, passivant's or step's energy was checked."}], "members": [{"member": "F", "HSE06": 0.33, "HISS": 0.34, "r²SCAN": 0.32, "r²SCAN+rVV10": 0.31, "RPBE": 0.34}, {"member": "H", "note": "In HSE06 and r²SCAN the program warned that an end may lie above its minimum, which would make the barrier from it too low. In HSE06 the path passes a well of at least 0.29 eV, so it is more than one step, and only one of its tops was climbed. In HSE06 the path dips at least 0.29 eV under its start on that side of the top, so the barrier from that dip is higher. In r²SCAN the path dips at least 0.14 eV under its start on that side of the top, so the barrier from that dip is higher. In r²SCAN another route's end, with the products placed otherwise, lies 0.20 eV under this one's, so the barrier from there is that much higher.", "HSE06": -0.06, "HISS": -0.09, "r²SCAN": -0.16, "r²SCAN+rVV10": -0.17, "RPBE": -0.07}], "agreement": {"margin": 0.05, "all methods": {"on_each_member's_sign": {"agree": 2, "disagree": 0}, "on_each_pair's_order": {"agree": 1, "disagree": 0}}, "HISS against HSE06": {"on_each_member's_sign": {"agree": 2, "disagree": 0}, "on_each_pair's_order": {"agree": 1, "disagree": 0}, "mean_difference": -0.01, "mean_absolute_difference_as_percent_of_the_mean_size": 10.3, "mean_absolute_difference_in_changes_between_members_as_percent_of_their_mean_size": 10.3}, "r²SCAN against HSE06": {"on_each_member's_sign": {"agree": 2, "disagree": 0}, "on_each_pair's_order": {"agree": 1, "disagree": 0}, "mean_difference": -0.055, "mean_absolute_difference_as_percent_of_the_mean_size": 28.2, "mean_absolute_difference_in_changes_between_members_as_percent_of_their_mean_size": 23.1}, "r²SCAN+rVV10 against HSE06": {"on_each_member's_sign": {"agree": 2, "disagree": 0}, "on_each_pair's_order": {"agree": 1, "disagree": 0}, "mean_difference": -0.065, "mean_absolute_difference_as_percent_of_the_mean_size": 33.3, "mean_absolute_difference_in_changes_between_members_as_percent_of_their_mean_size": 23.1}, "RPBE against HSE06": {"on_each_member's_sign": {"agree": 2, "disagree": 0}, "on_each_pair's_order": {"agree": 1, "disagree": 0}, "mean_difference": 0.0, "mean_absolute_difference_as_percent_of_the_mean_size": 5.1, "mean_absolute_difference_in_changes_between_members_as_percent_of_their_mean_size": 5.1}}}, {"quantity": "the top's height over the separated reactants, with the site neutral, any molecule in the gas and any carrier at the band edge of Si, in eV", "methods_and_checks": [{"for": ["F"], "about": "Plane-wave PAW DFT, with waves that fade out about a cutoff of 510 eV and end at 561, the one k-point (¼, ¼, ¼) and 0.01 eV of Gaussian smearing. A learned potential proposed each route, and r²SCAN and HSE06 each relaxed its ends and its elastic band, unless a member's note says otherwise. The other hybrids are single points on HSE06's path, and the other functionals on r²SCAN's. Each member has its own lowest route, so the partner atoms can differ, as well as what the series changes. A route has a start and an end. Each is this route's own local minimum, with the reactants or the products side by side, and their lowest form can lie well under it. A site alone was relaxed once from the clean stack's structure, with no search for lower forms. Against 10 measured activation energies of H₂'s reaction with dangling bonds and of the H's loss, with zero-point terms, HSE06 was 0.35 eV off on average (16% of their size). That missed our marks, but beat predicting no change between like cases. The others' mean misses were: HISS 0.36 eV (17%), r²SCAN 0.39 eV (18%). At the Si and Ge of a channel, its barriers counted from H₂ in the gas were on average 0.33 eV too low (21%), and its energies to free an H atom 0.48 eV too high (18%). Some of the measured barriers count from H₂ dissolved in the oxide, which could move that first error by 0.1 eV (6%) either way. Those are all in Si, SiGe, SiC or SiO₂, and no other material's, passivant's or step's energy was checked."}, {"for": ["H"], "about": "Plane-wave PAW DFT, with waves that fade out about a cutoff of 510 eV and end at 561, the one k-point (¼, ¼, ¼) and 0.01 eV of Gaussian smearing. A learned potential proposed each route, and r²SCAN and HSE06 each relaxed its ends and its elastic band, unless a member's note says otherwise. The other hybrids are single points on HSE06's path, and the other functionals on r²SCAN's. Each member has its own lowest route, so the partner atoms can differ, as well as what the series changes. A route has a start and an end. Each is this route's own local minimum, with the reactants or the products side by side, and their lowest form can lie well under it. Against 10 measured activation energies of H₂'s reaction with dangling bonds and of the H's loss, with zero-point terms, HSE06 was 0.35 eV off on average (16% of their size). That missed our marks, but beat predicting no change between like cases. The others' mean misses were: HISS 0.36 eV (17%), r²SCAN 0.39 eV (18%). At the Si and Ge of a channel, its barriers counted from H₂ in the gas were on average 0.33 eV too low (21%), and its energies to free an H atom 0.48 eV too high (18%). Some of the measured barriers count from H₂ dissolved in the oxide, which could move that first error by 0.1 eV (6%) either way. Those are all in Si, SiGe, SiC or SiO₂, and no other material's, passivant's or step's energy was checked."}], "members": [{"member": "F", "HSE06": 1.77, "HISS": 1.81, "r²SCAN": 1.54, "r²SCAN+rVV10": 1.31, "RPBE": 2.22}, {"member": "H", "note": "In HSE06 and r²SCAN the program warned that an end may lie above its minimum, which would make the barrier from it too low. In HSE06 the path passes a well of at least 0.29 eV, so it is more than one step, and only one of its tops was climbed. In HSE06 the path dips at least 0.29 eV under its start on that side of the top, so the barrier from that dip is higher. In r²SCAN the path dips at least 0.14 eV under its start on that side of the top, so the barrier from that dip is higher. In r²SCAN another route's end, with the products placed otherwise, lies 0.20 eV under this one's, so the barrier from there is that much higher.", "HSE06": 2.08, "HISS": 2.2, "r²SCAN": 1.77, "r²SCAN+rVV10": 1.54, "RPBE": 2.38}], "agreement": {"margin": 0.05, "all methods": {"on_each_member's_sign": {"agree": 2, "disagree": 0}, "on_each_pair's_order": {"agree": 1, "disagree": 0}}, "HISS against HSE06": {"on_each_member's_sign": {"agree": 2, "disagree": 0}, "on_each_pair's_order": {"agree": 1, "disagree": 0}, "mean_difference": 0.08, "mean_absolute_difference_as_percent_of_the_mean_size": 4.2, "mean_absolute_difference_in_changes_between_members_as_percent_of_their_mean_size": 25.8}, "r²SCAN against HSE06": {"on_each_member's_sign": {"agree": 2, "disagree": 0}, "on_each_pair's_order": {"agree": 1, "disagree": 0}, "mean_difference": -0.27, "mean_absolute_difference_as_percent_of_the_mean_size": 14.0, "mean_absolute_difference_in_changes_between_members_as_percent_of_their_mean_size": 25.8}, "r²SCAN+rVV10 against HSE06": {"on_each_member's_sign": {"agree": 2, "disagree": 0}, "on_each_pair's_order": {"agree": 1, "disagree": 0}, "mean_difference": -0.5, "mean_absolute_difference_as_percent_of_the_mean_size": 26.0, "mean_absolute_difference_in_changes_between_members_as_percent_of_their_mean_size": 25.8}, "RPBE against HSE06": {"on_each_member's_sign": {"agree": 2, "disagree": 0}, "on_each_pair's_order": {"agree": 1, "disagree": 0}, "mean_difference": 0.375, "mean_absolute_difference_as_percent_of_the_mean_size": 19.5, "mean_absolute_difference_in_changes_between_members_as_percent_of_their_mean_size": 48.4}}}]}